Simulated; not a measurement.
{"material": "amorphous SiO₂/largely crystalline HfO₂ with an oxide layer of 75% Tl and 25% Sc", "family": "dipole layers between amorphous silica and largely crystalline hafnia", "design": {"dopant": "Sc", "codopant": "Tl", "share": 75}, "added_cations_1e14_per_cm2": {"Sc": 1.81, "Tl": 5.44}, "method": "Learned potentials made this structure. NEP89 quenched the two films, and PET-MAD relaxed them, and then, with every mass set to 25 u, melted the middle of the stack at 5000 K, held it at 3200 K for 4.5 ps, cooled it to 1400 K in 9 ps and then to 100 K, and relaxed it. r²SCAN at 500 eV (PAW, Γ point, dipole correction) then relaxed it for up to 12 steps, towards 0.12 eV/Å. Atoms tagged 0 stayed where the potentials put them, and those tagged 2 moved as one body. The undoped stacks' and crystalline oxides' values were calculated beforehand in the DFT code, with the same PAW files. A threshold shift is the vacuum step of a blank, which is the same stack with a layer of HfO₂, less this stack's.", "check_against_measurements": "This method missed its check: for six elements, differences between mean shifts were 0.32 V off, where 0.25 was allowed and predicting no change gives 0.44. That supports a large change's direction, and not its size. The other quantities are unchecked. Measured with Sc alone, in other stacks: −0.05 V for a whole film of its oxide, with fixed charge taken out (Adachi et al., ECS Transactions 11(4), 157, 2007). No measured shift was compared for Tl.", "limits": "There is no silicon channel, gate metal or fixed charge, and the layer was put at the interface by hand. The potentials have no explicit long-range electrostatics. PET-MAD's energies favour large dipoles more than r²SCAN's do, so it probably exaggerates differences between layers. The slab's free faces can set its gap. The melt's height is fixed by an assumed volume for each oxide, which the added thickness mostly repeats.", "note": "This is one small glass. Its step scatters from glass to glass by 0.6 to 1.2 V, depending on the layer, so only the mean of many is a prediction. A state's shares are as the DFT code divides it among the atoms, and another division would give other shares.", "zero_of_the_shifts": "The blank only adds HfO₂ to HfO₂, which should shift nothing, yet its vacuum step lies 0.26 ± 0.05 V from that of the stack with no layer, for an unknown cause. So the zero of these shifts is unsure by about that much, and those from the blank were mostly more negative than the measured ones.", "threshold_shift_of_all_cells_V": {"mean": -1.043, "standard_error": 0.072, "cells": 125, "mean_from_the_stack_with_no_layer": -0.776}, "r2SCAN": {"vacuum_step_hafnia_less_silica_eV": -0.369, "slab_gap_eV": 3.77, "highest_filled_state_shares": {"Si": 0.02, "O": 0.63, "Hf": 0.02, "Sc": 0.01, "Tl": 0.32}, "lowest_empty_state_shares": {"Si": 0.02, "O": 0.31, "Hf": 0.03, "Sc": 0.01, "Tl": 0.64}, "threshold_shift_V": -1.496, "largest_force_left_eV_per_angstrom": 0.109, "dopants": {"Sc": {"effective_coordination_number": 4.65, "oxygen_bond_angstrom": 2.066, "share_of_its_oxygens_on_Si": 0.5, "share_of_its_oxygens_on_Hf": 0.6}, "Tl": {"effective_coordination_number": 4.1, "oxygen_bond_angstrom": 2.682, "share_of_its_oxygens_on_Si": 0.78, "share_of_its_oxygens_on_Hf": 0.3}}, "Si_O_Si_bridges": 43, "oxygens_on_one_Si": 10, "O_O_bonds": 0}, "structure_from_the_learned_potentials": {"cell_angstrom": [10.5, 10.5, 29.0], "elements": "Si O O O O Si O Si O O O O O O O O Si O O O O Si Si O Si Si Si Si O O O O O O O O O Si O O O Si Si O O O Si O Si Si Si Si O O Si O O O O O O O Si Si O O Si Si O Si O O O O O O O Hf O O O O O O Hf Hf Hf Hf Hf Hf Hf O O Hf Hf Hf Hf Hf Hf Hf Hf Hf Hf O O O O O Hf O O O Hf O O Hf O O O O O O O O O O O O O Hf O O Hf O O O O O Hf O O O O O Sc O Sc O Tl Tl Tl O Tl O O O Tl Tl", "tags": "00000110011001011111111110001000100000011011111001110100100101001111111022111212111212111222212111111221221221112122111222122212221122221112211211111111111111", "positions_angstrom": [[9.438, 1.567, 7.353], [3.667, 6.087, 7.512], [10.252, 8.343, 5.732], [7.912, 2.169, 7.506], [0.241, 3.894, 8.634], [9.28, 9.24, 11.81], [4.651, 2.44, 14.144], [0.986, 3.529, 7.261], [6.335, 0.138, 7.267], [7.781, 4.466, 9.331], [3.601, 2.285, 10.824], [3.45, 8.221, 9.036], [4.907, 9.695, 5.376], [1.053, 1.75, 11.012], [9.073, 8.654, 8.232], [2.538, 7.428, 12.016], [0.975, 7.463, 11.857], [5.972, 2.565, 11.74], [9.84, 4.258, 10.949], [0.346, 6.048, 12.42], [9.801, 10.414, 10.835], [6.435, 5.216, 10.04], [5.754, 1.81, 13.132], [0.042, 8.605, 12.618], [9.434, 4.67, 9.444], [6.342, 1.71, 7.623], [2.511, 9.424, 8.446], [1.383, 8.343, 5.936], [9.324, 2.511, 16.166], [2.467, 2.821, 7.383], [5.47, 8.047, 7.316], [5.261, 2.635, 6.806], [0.489, 3.543, 18.025], [9.355, 0.16, 6.572], [1.267, 4.969, 6.587], [10.402, 2.577, 6.497], [9.43, 6.233, 8.972], [3.481, 10.419, 5.787], [10.253, 1.352, 8.747], [1.728, 10.259, 9.557], [5.609, 6.505, 9.295], [2.72, 5.62, 6.266], [3.284, 1.596, 14.671], [1.827, 3.89, 12.081], [5.789, 1.709, 9.185], [6.656, 5.672, 11.523], [0.245, 4.439, 12.292], [7.583, 8.795, 5.987], [6.082, 9.27, 6.452], [5.132, 2.62, 10.351], [2.302, 2.338, 11.817], [9.55, 7.73, 9.51], [2.229, 6.995, 5.502], [7.23, 1.633, 13.886], [9.071, 9.065, 6.643], [2.196, 9.582, 5.217], [2.269, 2.358, 15.712], [1.453, 8.596, 7.542], [3.56, 4.339, 5.599], [8.587, 8.168, 10.776], [3.37, 10.364, 7.428], [0.534, 7.732, 10.238], [4.518, 7.212, 8.325], [3.714, 2.834, 6.286], [5.206, 4.13, 9.81], [1.705, 7.492, 16.325], [7.062, 10.465, 13.764], [0.369, 6.547, 16.383], [3.808, 0.206, 15.266], [0.456, 0.666, 10.015], [2.482, 1.53, 13.209], [3.457, 1.497, 5.356], [0.305, 9.841, 21.756], [3.809, 2.068, 21.965], [0.291, 8.739, 18.252], [0.372, 6.199, 18.025], [5.521, 0.784, 20.069], [7.308, 0.595, 23.345], [5.578, 3.451, 20.149], [7.304, 9.841, 21.758], [5.659, 0.18, 12.882], [5.596, 5.903, 19.856], [2.054, 3.434, 20.083], [5.556, 7.002, 23.776], [7.331, 4.758, 19.604], [3.807, 0.594, 23.344], [9.265, 2.331, 18.157], [7.182, 10.058, 19.57], [2.171, 7.519, 18.448], [2.056, 8.432, 22.241], [9.057, 3.186, 22.26], [9.055, 4.56, 23.73], [2.058, 1.745, 23.78], [8.991, 7.452, 18.455], [5.557, 8.432, 22.241], [0.24, 10.161, 19.619], [2.146, 2.178, 18.404], [5.49, 2.142, 18.554], [5.596, 7.346, 18.341], [3.826, 4.867, 19.65], [3.781, 10.123, 19.684], [7.306, 5.852, 23.355], [3.806, 5.852, 23.355], [5.525, 8.678, 20.038], [9.056, 7.001, 23.776], [5.555, 9.806, 23.708], [8.22, 9.76, 12.895], [2.054, 4.56, 23.729], [5.558, 3.184, 22.261], [3.868, 3.464, 18.18], [9.465, 7.365, 16.327], [2.044, 0.763, 19.892], [0.306, 5.851, 23.354], [3.807, 0.971, 18.062], [3.804, 4.592, 21.776], [0.307, 0.595, 23.344], [8.878, 0.711, 19.388], [9.18, 3.441, 20.003], [2.102, 8.738, 20.104], [0.305, 4.593, 21.774], [5.556, 4.56, 23.729], [7.307, 4.594, 21.775], [3.798, 8.847, 18.103], [0.307, 2.07, 21.965], [9.059, 9.804, 23.709], [2.055, 7.001, 23.774], [5.381, 7.831, 16.362], [3.807, 7.316, 21.959], [0.305, 7.315, 21.957], [9.057, 8.431, 22.241], [0.537, 5.248, 15.509], [9.095, 5.958, 19.847], [2.058, 3.184, 22.261], [9.057, 1.744, 23.783], [7.306, 7.315, 21.958], [7.308, 2.07, 21.966], [2.057, 6.001, 19.887], [6.429, 0.508, 17.735], [0.36, 4.827, 19.662], [5.559, 1.744, 23.783], [2.058, 9.807, 23.709], [3.794, 6.267, 18.098], [9.02, 8.753, 20.115], [3.802, 9.84, 21.756], [0.453, 3.314, 15.401], [7.295, 3.198, 18.196], [5.189, 9.857, 16.447], [10.196, 3.598, 13.534], [3.588, 6.472, 15.011], [0.314, 9.828, 15.746], [2.734, 5.523, 10.255], [7.342, 8.621, 18.164], [5.422, 7.668, 11.998], [0.445, 1.01, 17.994], [6.82, 9.747, 15.142], [7.324, 6.12, 18.035], [7.331, 7.255, 14.927], [7.802, 3.923, 14.807]]}, "structure_after_r2SCAN": {"cell_angstrom": [10.5, 10.5, 29.0], "elements": "Si O O O O Si O Si O O O O O O O O Si O O O O Si Si O Si Si Si Si O O O O O O O O O Si O O O Si Si O O O Si O Si Si Si Si O O Si O O O O O O O Si Si O O Si Si O Si O O O O O O O Hf O O O O O O Hf Hf Hf Hf Hf Hf Hf O O Hf Hf Hf Hf Hf Hf Hf Hf Hf Hf O O O O O Hf O O O Hf O O Hf O O O O O O O O O O O O O Hf O O Hf O O O O O Hf O O O O O Sc O Sc O Tl Tl Tl O Tl O O O Tl Tl", "tags": "00000110011001011111111110001000100000011011111001110100100101001111111022111212111212111222212111111221221221112122111222122212221122221112211211111111111111", "positions_angstrom": [[9.438, 1.567, 7.353], [3.667, 6.087, 7.512], [10.252, 8.343, 5.732], [7.912, 2.169, 7.506], [0.241, 3.894, 8.634], [9.394, 9.252, 11.778], [4.812, 2.486, 14.053], [0.986, 3.529, 7.261], [6.335, 0.138, 7.267], [7.782, 4.485, 9.369], [3.654, 2.309, 10.837], [3.45, 8.221, 9.036], [4.907, 9.695, 5.376], [1.105, 1.767, 11.016], [9.073, 8.654, 8.232], [2.645, 7.438, 11.854], [1.078, 7.492, 11.76], [6.078, 2.659, 11.654], [9.868, 4.264, 10.955], [0.422, 6.1, 12.325], [9.846, 10.43, 10.791], [6.425, 5.247, 10.052], [5.933, 1.894, 13.041], [0.194, 8.648, 12.546], [9.437, 4.674, 9.458], [6.342, 1.71, 7.623], [2.511, 9.424, 8.446], [1.383, 8.343, 5.936], [9.645, 2.57, 16.054], [2.467, 2.821, 7.383], [5.47, 8.047, 7.316], [5.261, 2.635, 6.806], [0.911, 3.607, 17.805], [9.355, 0.16, 6.572], [1.267, 4.969, 6.587], [10.402, 2.577, 6.497], [9.43, 6.233, 8.972], [3.481, 10.419, 5.787], [10.253, 1.352, 8.747], [1.764, 10.292, 9.55], [5.61, 6.524, 9.292], [2.72, 5.62, 6.266], [3.491, 1.618, 14.611], [1.867, 3.919, 12.068], [5.789, 1.708, 9.174], [6.599, 5.701, 11.539], [0.292, 4.492, 12.278], [7.583, 8.795, 5.987], [6.082, 9.27, 6.452], [5.165, 2.657, 10.32], [2.349, 2.374, 11.815], [9.582, 7.732, 9.495], [2.229, 6.995, 5.502], [7.41, 1.747, 13.779], [9.071, 9.065, 6.643], [2.196, 9.582, 5.217], [2.586, 2.393, 15.737], [1.453, 8.596, 7.542], [3.56, 4.339, 5.599], [8.666, 8.165, 10.791], [3.37, 10.364, 7.428], [0.59, 7.755, 10.157], [4.518, 7.212, 8.325], [3.714, 2.834, 6.286], [5.209, 4.156, 9.752], [2.215, 7.553, 16.148], [7.243, 10.58, 13.694], [0.876, 6.61, 16.189], [3.994, 0.196, 15.126], [0.498, 0.698, 10.005], [2.551, 1.61, 13.23], [3.457, 1.497, 5.356], [0.779, 9.937, 21.561], [4.283, 2.163, 21.769], [0.782, 8.803, 18.058], [0.871, 6.255, 17.827], [5.97, 0.877, 19.906], [7.782, 0.691, 23.15], [6.03, 3.541, 19.957], [7.778, 9.937, 21.562], [5.854, 0.266, 12.787], [6.063, 5.983, 19.669], [2.517, 3.52, 19.855], [6.03, 7.098, 23.58], [7.795, 4.842, 19.416], [4.281, 0.69, 23.148], [9.706, 2.377, 18.035], [7.636, 10.128, 19.377], [2.632, 7.587, 18.281], [2.53, 8.528, 22.045], [9.531, 3.282, 22.065], [9.528, 4.656, 23.534], [2.531, 1.841, 23.585], [9.476, 7.522, 18.25], [6.03, 8.528, 22.045], [0.711, 10.223, 19.429], [2.598, 2.25, 18.148], [5.953, 2.211, 18.381], [6.095, 7.419, 18.174], [4.29, 4.928, 19.457], [4.238, 10.217, 19.508], [7.779, 5.948, 23.16], [4.28, 5.948, 23.159], [5.994, 8.764, 19.844], [9.529, 7.097, 23.58], [6.029, 9.902, 23.512], [8.39, 9.824, 12.872], [2.528, 4.656, 23.534], [6.031, 3.28, 22.066], [4.338, 3.529, 17.975], [9.965, 7.411, 16.132], [2.521, 0.854, 19.66], [0.78, 5.947, 23.158], [4.288, 1.022, 17.821], [4.278, 4.688, 21.58], [0.781, 0.691, 23.148], [9.331, 0.777, 19.254], [9.645, 3.524, 19.824], [2.564, 8.832, 19.919], [0.779, 4.689, 21.579], [6.03, 4.656, 23.534], [7.78, 4.69, 21.579], [4.249, 8.922, 17.94], [0.78, 2.166, 21.77], [9.533, 9.9, 23.513], [2.529, 7.097, 23.578], [5.792, 7.878, 16.218], [4.28, 7.411, 21.763], [0.779, 7.411, 21.762], [9.53, 8.527, 22.045], [1.084, 5.298, 15.337], [9.574, 6.032, 19.638], [2.532, 3.28, 22.065], [9.531, 1.84, 23.587], [7.78, 7.411, 21.762], [7.782, 2.166, 21.771], [2.522, 6.086, 19.712], [6.866, 0.553, 17.594], [0.836, 4.896, 19.461], [6.033, 1.84, 23.587], [2.531, 9.903, 23.514], [4.262, 6.324, 17.91], [9.512, 8.821, 19.913], [4.275, 9.936, 21.56], [0.763, 3.38, 15.32], [7.744, 3.268, 18.032], [5.429, 9.933, 16.36], [10.256, 3.711, 13.554], [4.199, 6.17, 15.238], [0.92, 9.851, 15.539], [2.734, 5.468, 10.181], [7.826, 8.677, 17.979], [5.311, 7.727, 12.073], [0.875, 1.07, 17.818], [7.024, 9.889, 15.075], [7.795, 6.178, 17.834], [7.759, 7.385, 14.766], [7.964, 3.955, 14.985]]}, "run_times": ["melt and quench of 2 cells with the learned potential PET-MAD, 64 runs (158 atoms): 2,250 to 5,019 s each on 4 vCPUs (AMD EPYC, Intel Xeon).", "r²SCAN relaxation, 125 runs (158 atoms): 89 to 966 s each on 16 vCPUs (AMD EPYC, Intel Xeon).", "HSE06 single point, 4 runs (158 atoms): 521 to 695 s each on 16 vCPUs (AMD EPYC, Intel Xeon)."]}